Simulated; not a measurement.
{"what": "the Si 2p and C 1s XPS lines at a defect", "defect": "Si in place of C (an antisite)", "place": "0.4 Å into the 4H-SiC from interface 2, the C face, (000-1), of 4H-SiC under SiO₂", "stack": "SiO₂ on the polar faces of 4H-SiC", "model": "The clean cell has 282 atoms and is 11.1 × 11.1 Å in the plane. It repeats 15 Å of 4H-SiC and 11 Å of amorphous SiO₂, with no vacuum. In the plane the 4H-SiC has r²SCAN's lattice constant (a = 3.078 Å). The film is one small, fully bonded network of about 2.2 g/cm³, which stands in for the glass. Interface 1 has 11 Si–O bonds to the film, with one C adatom on three Si. Interface 2 has eight C–Si and three C–O bonds to the film. The cell is one of 48 networks that were annealed by switching bonds under a model of springs, with eight H atoms on chosen sorts of site. The learned potential PET-MAD relaxed the lowest, and r²SCAN chose among eight for a low energy, a clean gap, a small field in the channel and a usual density. The cell was aged until 47 anneals and pushes with PET-MAD proposed nothing that r²SCAN put 0.01 eV lower. r²SCAN then relaxed its atoms and its period. A real interface has many local structures, and this is only one.", "method": "XPS binding energies by ΔSCF in VASP 6.6.1, with plane waves to 420 eV and PAW potentials, in the screened hybrid HSE06, the meta-GGA r²SCAN and the GGA PBEsol, each self-consistent. A binding energy is the total energy with one core electron taken from one atom, less the ground state's, with the atoms held. The valence electrons relax about the hole. The hole is spherical and has no spin, and the other core electrons are frozen, so there are no multiplets, spin–orbit splittings, satellites or widths. The structures were relaxed beforehand in our DFT code's HSE06. The runs have the one k-point (¼, ¼, ¼). The electron leaves the cell, and the hole's periodic images are removed by this study's own solution of Komsa and Pasquarello's model, with the layers' calculated optical permittivities. That leaves a lone hole at its nearest interface, with the thick layer on each side going on for ever, and with any layer of under 8.5 Å between them as it is. No layer has free carriers. The defect has the lowest form that a search found near its site, from starts that were built by rule or proposed by learned potentials. It's named as it was built, and its bonds show what it became. Only a few of the added and near atoms have a hole. Most near ones were picked for a bond to an added atom or for the largest change of their potential in our DFT code, so they aren't typical. Each charge has the spin that a search for lower electronic states found in our DFT code, and keeps it with the hole. Of the charges that stayed at the defect, those given are up to three that HSE06 has lowest as the Fermi level crosses the gap of 4H-SiC, with the one at its top, and the neutral one of a bare O vacancy. None under −4 was tried, and those over +4 only for some impurities and added protons. The defect's own images are removed by that model too, with static permittivities, and its cell is lined up with the clean stack at the far atoms. The PAW files are C, H, O and Si_GW. VASP's warning from BRMIX comes once, as a charged cell's run starts from neutral atoms' densities, and is harmless there. Where mixing didn't settle, a run went on by direct minimisation, and any error from FEXCP is that first try's.", "known_errors": "Against measurements, this study's HSE06 values (r²SCAN's at metals) were off on average by 0.32 eV (28.4%) in 55 shifts of atoms at interfaces or defects (with the right sign in 50 of the 51 of 0.3 eV or more), 0.33 eV (12.1%) in 16 shifts between layers (with the right sign in 16 of the 16 of 0.3 eV or more) and 0.42 eV (42% of a typical shift of 1 eV) in 38 lines counted from another element's or from a metal's Fermi level. Our marks are 25% with nine right signs in ten for each of the first two groups, and 0.5 eV for the third. By those, the first misses. Without GeO₂'s values, whose miss led us to change Ge's PAW file, the first group was 0.29 eV (26.6%) off, and the first misses. 49 more measured values have no calculated one. A measured peak's assignment to a bonding is itself often inferred, and some were measured on another shell, as Ga's and Ge's 3d. Of the shifts in the first two groups, Si's 36 were 0.20 eV (10.8%) off. As a test of the frozen core, HSE06's shifts between gas molecules were set against all-electron ΔSCF in PySCF: Si 2p was, on average over 5 shifts, 0.26 eV (12%) too large; C 1s was, on average over 6 shifts, 0.09 eV (2%) off, mostly too large. In r²SCAN, a cell of twice the area moved six shifts in three clean stacks by up to 0.04 eV (4% of a shift of 1 eV), and a 4 × 4 mesh of k-points by up to 0.01. A shift between two layers includes this model's interface dipole. Its error can only be judged from the band offsets, which have the functional's own error too. In our DFT code's HSE06 its barrier for holes from 4H-SiC into amorphous SiO₂, at its (0001) face, is 0.64 eV (23%) under the median of 4 laboratories' measurements, which span 1.1 eV. Over this study's defects the size checks average 0.02, 0.03 and 0.07 eV at charges 0, ±1 and ±2 (about 9, 3 and 6% of the initial-state changes), though far-reaching forms have none. At ±3 and ±4, where few have one, the correction for the defect's images averages 0.4 eV (25%). No higher charge has one, so those are the least sure. ", "notes": ["An unpaired electron splits the lines of the atoms that it lies on, and the values are of the mean.", "No value is given where it wasn't run, as r²SCAN's hole had drawn electrons into an empty level. That is so in HSE06 for Si283 in charge +1.", "No value is given where the hole pulls an empty level under the filled ones, and draws electrons into it, which sudden photoemission need not do. That is so in r²SCAN and PBEsol for Si283 in charge +1, Si21 in charge +1 and C10 in charge +1.", "No value is given where a run didn't converge or gave no result. That is so in HSE06 for Si21 in charge +1 and C10 in charge +1."], "conventions": "A shift is positive where the binding energy is higher, and counts from a layer's mean line in the clean stack: Si 2p and C 1s from that of the 4H-SiC. A mean line is that of the layer's regular inner atoms, with their mean initial state and the mean screening of up to three of them. A shift's initial-state part is that of the core's Kohn–Sham level in the ground state, and its final-state part is the rest, which comes from how the hole is screened. Each binding energy is calculated as a difference from the same line in a gas, and put on an absolute scale by the measured Si 2p at 107.3 eV in SiH₄ (as given in Ozaki, arXiv:1607.05544, 2016) and C 1s at 290.91 eV in CH₄ (as given in Huang, J. Chem. Theory Comput., 20, 7990, 2024). A shift uses no measured value. The valence edge of 4H-SiC is its bulk's, at the layer's middle in the clean stack, in each functional's own bands, and a crystal's includes spin–orbit coupling. Its distance from this cell's last filled level is our DFT code's, with r²SCAN's for PBEsol. A measurement from the Fermi level is higher by that level's height over the edge. An IAO charge is an atom's charge in our DFT code's intrinsic atomic orbitals, in HSE06, without the hole. Atoms keep their numbers in the clean stack. A depth counts from the plane that divides two layers, which an interface's own atoms can lie on either side of. Interface 1 is the Si face, (0001), of 4H-SiC under SiO₂. Interface 2 is the C face, (000-1), of 4H-SiC under SiO₂. Added atoms follow the last. A change is an atom's binding energy with the defect, less its own in the clean stack. Places in Å count from the defect's centre, with z across the layers. A size check is what a cell of twice the area, relaxed again, would add to a line's initial-state part, going by the potential at that atom in our DFT code's HSE06. The values don't include it.", "mean_lines_of_the_clean_stack": [{"line": "Si 2p", "layer": "4H-SiC", "inner_atoms": 60, "of_which_a_hole_counts_in_the_mean": 1, "shift_eV": "the zero", "Si 2p binding energy from the valence edge of 4H-SiC, eV": {"HSE06": 99.22, "r²SCAN": 99.57, "PBEsol": 99.78}, "standard_deviation_of_their_initial_state_shifts_in_PBEsol_eV": 0.14, "slope_of_the_layer's_initial_state_shifts_along_z_in_PBEsol_eV_per_nm": -0.16, "part of the line that is screening by the other layers, in the continuum model, eV": 0.04}, {"line": "C 1s", "layer": "4H-SiC", "inner_atoms": 60, "of_which_a_hole_counts_in_the_mean": 1, "shift_eV": "the zero", "C 1s binding energy from the valence edge of 4H-SiC, eV": {"HSE06": 281.51, "r²SCAN": 281.81, "PBEsol": 282.26}, "standard_deviation_of_their_initial_state_shifts_in_PBEsol_eV": 0.1, "slope_of_the_layer's_initial_state_shifts_along_z_in_PBEsol_eV_per_nm": -0.16, "part of the line that is screening by the other layers, in the continuum model, eV": 0.04}, {"line": "Si 2p", "layer": "amorphous SiO₂", "inner_atoms": 13, "of_which_a_hole_counts_in_the_mean": 3, "shift_eV": {"HSE06": 2.51, "r²SCAN": 2.57, "PBEsol": 2.38}, "Si 2p binding energy from the valence edge of 4H-SiC, eV": {"HSE06": 101.73, "r²SCAN": 102.15, "PBEsol": 102.16}, "standard_deviation_of_their_initial_state_shifts_in_PBEsol_eV": 0.21, "slope_of_the_layer's_initial_state_shifts_along_z_in_PBEsol_eV_per_nm": 0.25, "part of the line that is screening by the other layers, in the continuum model, eV": -0.19}], "the_same_atoms_in_the_clean_stack": [{"atom": "Si21", "place": "1.4 Å into the 4H-SiC from interface 2", "bonds_angstrom": {"C4": 1.871, "C11": 1.885, "C36": 1.886, "C8": 1.887}, "iao_charge": 1.07, "Si 2p shift, eV": {"HSE06": 0.11, "r²SCAN": 0.11, "PBEsol": 0.1}, "parts_of_PBEsol's_shift_eV": {"initial_state": -0.04, "final_state": 0.14}}, {"atom": "C10", "place": "0.7 Å into the 4H-SiC from interface 2", "bonds_angstrom": {"Si196": 1.866, "Si28": 1.874, "Si26": 1.878, "Si23": 1.879}, "iao_charge": -1.13, "C 1s shift, eV": {"HSE06": 0.11, "r²SCAN": 0.11, "PBEsol": 0.11}, "parts_of_PBEsol's_shift_eV": {"initial_state": -0.13, "final_state": 0.24}}], "with_the_defect": [{"charge": "+1", "net_spin_moment_mu_B": 1, "hirshfeld_spins_in_dft's_HSE06": {"Si21": 0.1, "Si283": 0.24}, "Fermi levels at which our DFT code's HSE06 has it lowest of the charges that stayed at the defect, in eV over the valence edge of 4H-SiC where that layer comes nearest, in a gap of 3.13 eV": [0.0, 0.37], "place": "0.4 Å into the 4H-SiC from interface 2", "new_bonds_angstrom": {"Si20–Si283": 2.19, "Si21–Si283": 2.25, "Si26–Si283": 2.27, "Si209–Si283": 2.23}, "atoms_with_a_hole": [{"atom": "Si283", "which": "added", "place": "0.4 Å into the 4H-SiC from interface 2", "bonds_angstrom": {"Si20": 2.19, "Si209": 2.232, "Si21": 2.248, "Si26": 2.268}, "iao_charge": -0.2, "size_check_eV": -0.03}, {"atom": "Si21", "which": "bonded to the added Si", "place": "1.4 Å into the 4H-SiC from interface 2", "bonds_angstrom": {"C36": 1.846, "C11": 1.853, "C4": 1.871, "Si283": 2.248}, "iao_charge": 0.88, "size_check_eV": -0.12}, {"atom": "C10", "which": "3.1 Å from the defect's centre", "place": "0.7 Å into the 4H-SiC from interface 2", "bonds_angstrom": {"Si26": 1.873, "Si28": 1.905, "Si196": 1.905, "Si23": 1.908}, "iao_charge": -1.07, "size_check_eV": 0.03}], "near_atoms_angstrom": {"Si283": [0.0, 0.0, 0.0], "Si20": [-0.45, -1.95, 0.89], "Si209": [0.29, 0.59, -2.13], "Si21": [-1.36, 1.45, 1.06], "Si26": [1.91, 0.63, 1.06], "O273": [-0.95, -0.11, -2.83], "O228": [1.84, 0.27, -2.41], "C10": [3.01, -0.67, 0.28], "C4": [-2.97, 0.74, 0.44], "O237": [0.12, 2.18, -2.25], "H185": [-2.98, 0.73, -0.66], "C7": [0.92, -3.01, 0.14], "C11": [-0.81, 3.07, 0.35], "C12": [2.21, 2.32, 0.42], "H186": [2.18, 2.29, -0.67], "C3": [-2.24, -2.31, 0.38], "C35": [-0.4, -1.73, 2.8]}, "PBEsol's initial-state changes of the near atoms' lines, with no hole, eV": {"Si20 2p": 0.03, "Si209 2p": 0.38, "Si21 2p": 0.37, "Si26 2p": 0.22, "O273 1s": 0.41, "O228 1s": 0.58, "C10 1s": 0.87, "C4 1s": 0.81, "O237 1s": 0.7, "C7 1s": 0.4, "C11 1s": 0.69, "C12 1s": 0.47, "C3 1s": 0.43, "C35 1s": 0.45}}, {"charge": "0", "net_spin_moment_mu_B": 0, "Fermi levels at which our DFT code's HSE06 has it lowest of the charges that stayed at the defect, in eV over the valence edge of 4H-SiC where that layer comes nearest, in a gap of 3.13 eV": [0.38, 3.13], "place": "0.4 Å into the 4H-SiC from interface 2", "new_bonds_angstrom": {"Si20–Si283": 2.18, "Si21–Si283": 2.18, "Si26–Si283": 2.2, "Si209–Si283": 2.21}, "atoms_with_a_hole": [{"atom": "Si283", "which": "added", "place": "0.4 Å into the 4H-SiC from interface 2", "bonds_angstrom": {"Si20": 2.178, "Si21": 2.181, "Si26": 2.202, "Si209": 2.215}, "iao_charge": -0.34, "Si 2p shift, eV": {"HSE06": -2.56, "r²SCAN": -2.62, "PBEsol": -2.34}, "parts_of_PBEsol's_shift_eV": {"initial_state": -2.2, "final_state": -0.14}, "size_check_eV": 0.01}, {"atom": "Si21", "which": "bonded to the added Si", "place": "1.4 Å into the 4H-SiC from interface 2", "bonds_angstrom": {"C4": 1.863, "C11": 1.878, "C36": 1.881, "Si283": 2.181}, "iao_charge": 0.83, "Si 2p shift, eV": {"HSE06": -0.56, "r²SCAN": -0.58, "PBEsol": -0.51}, "parts_of_PBEsol's_shift_eV": {"initial_state": -0.5, "final_state": -0.01}, "change_eV": {"HSE06": -0.67, "r²SCAN": -0.68, "PBEsol": -0.62}, "parts_of_PBEsol's_change_eV": {"initial_state": -0.46, "final_state": -0.16}, "size_check_eV": 0.01}, {"atom": "C10", "which": "3.2 Å from the defect's centre", "place": "0.7 Å into the 4H-SiC from interface 2", "bonds_angstrom": {"Si28": 1.859, "Si26": 1.872, "Si196": 1.893, "Si23": 1.897}, "iao_charge": -1.11, "C 1s shift, eV": {"HSE06": 0.09, "r²SCAN": 0.08, "PBEsol": 0.09}, "parts_of_PBEsol's_shift_eV": {"initial_state": -0.06, "final_state": 0.15}, "change_eV": {"HSE06": -0.02, "r²SCAN": -0.02, "PBEsol": -0.02}, "parts_of_PBEsol's_change_eV": {"initial_state": 0.06, "final_state": -0.08}, "size_check_eV": 0.03}], "near_atoms_angstrom": {"Si283": [0.0, 0.0, 0.0], "Si20": [-0.44, -1.96, 0.83], "Si21": [-1.39, 1.38, 0.97], "Si26": [1.9, 0.55, 0.97], "Si209": [0.29, 0.55, -2.12], "O273": [-0.91, -0.15, -2.9], "O228": [1.85, 0.25, -2.42], "O237": [0.11, 2.14, -2.28], "C4": [-3.04, 0.73, 0.41], "C10": [3.07, -0.71, 0.24], "C11": [-0.83, 3.05, 0.31], "H185": [-3.03, 0.7, -0.69], "C7": [0.93, -3.04, 0.1], "C12": [2.2, 2.28, 0.38], "H186": [2.17, 2.26, -0.71], "C3": [-2.22, -2.33, 0.35], "C35": [-0.4, -1.77, 2.75]}, "PBEsol's initial-state changes of the near atoms' lines, with no hole, eV": {"Si20 2p": -0.55, "Si21 2p": -0.46, "Si26 2p": -0.54, "Si209 2p": -0.23, "O273 1s": -0.11, "O228 1s": 0.0, "O237 1s": 0.16, "C4 1s": -0.07, "C10 1s": 0.06, "C11 1s": 0.07, "C7 1s": -0.11, "C12 1s": -0.12, "C3 1s": -0.18, "C35 1s": 0.02}}], "agreement_of_the_functionals_on_the_changes": {"margin": 0.1, "all methods": {"on_each_atom's_sign": {"agree": 1, "disagree": 0, "too_close_to_tell": 1}, "on_each_pair's_order": {"agree": 1, "disagree": 0}}, "r²SCAN against HSE06": {"on_each_atom's_sign": {"agree": 1, "disagree": 0, "too_close_to_tell": 1}, "on_each_pair's_order": {"agree": 1, "disagree": 0}, "mean_difference": -0.005, "mean_absolute_difference_as_percent_of_the_mean_size": 1.4, "mean_absolute_difference_in_changes_between_atoms_as_percent_of_their_mean_size": 1.5}, "PBEsol against HSE06": {"on_each_atom's_sign": {"agree": 1, "disagree": 0, "too_close_to_tell": 1}, "on_each_pair's_order": {"agree": 1, "disagree": 0}, "mean_difference": 0.025, "mean_absolute_difference_as_percent_of_the_mean_size": 7.2, "mean_absolute_difference_in_changes_between_atoms_as_percent_of_their_mean_size": 7.7}}, "median minutes for one hole on 32 CPUs, with each functional starting from the last one's orbitals": {"PBEsol": 2.7, "r²SCAN": 3.2, "HSE06": 15.8}, "run_times": ["single points of the ground state in VASP, in PBEsol, then r²SCAN, then HSE06, 3 runs (282 atoms): 1,246 to 2,887 s each on 32 vCPUs (AMD EPYC, Intel Xeon).", "single points with a core hole in VASP, in PBEsol, then r²SCAN, then HSE06, 12 runs (282 atoms): 1,080 to 19,153 s each on 32 vCPUs (AMD EPYC, Intel Xeon).", "single points with a core hole in VASP, in PBEsol, then r²SCAN (282 atoms): 795 s on 32 vCPUs (Intel Xeon)."]}